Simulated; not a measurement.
{"formula": "TiSi", "space_group": "Cmcm", "property": "surface energy and work function", "of": {"face": "(1 1 1)", "termination": "Si, with Ti at 0.15 Å beneath it as cut"}, "method": {"name": "r²SCAN on a slab", "program": "dft", "known_error": "In our r²SCAN tests, work functions were 0.2 eV too low on average and up to 0.7 (37 faces of 16 crystals), and five elements' mean surface energies within 21% of measurement; compounds' are untested."}, "notes": ["The surface stress is rough: in our test on one face of a metal, it went from 0.8 to 1.9 N/m with the mesh and the thickness.", "The cut breaks 24.7 Ti–Si (2.58 to 2.75 Å), 12.3 Ti–Ti (3.20 to 3.24 Å) and 4.1 Si–Si (2.37 Å) bonds per nm², for the two new faces together.", "The slab is bare and stoichiometric. A learned potential (PET-OMat) chose its cut and starting positions, from which r²SCAN relaxed it. A reconstruction may have been missed, and no other thickness was tried."], "structure": {"cell": {"a": 3.509, "b": 9.358, "c": 3.593}, "sites": [["Ti", "4c", 0, 0.144, 0.25], ["Si", "4c", 0, 0.4171, 0.25]], "relaxed_in": "r²SCAN", "starting_structure": "a calculated one from the Alexandria database", "slab": {"atoms": 24, "thickness_A": 14.5, "surface_cell": {"a": 5.0, "b": 5.02, "gamma": 104.2}}}, "values": {"surface_energy_J_per_m2": 1.59, "work_function_eV": 4.46, "tensile_surface_stress_averaged_over_directions_N_per_m": 2.0, "outer_atoms_move_out_from_slab_middle_A": {"Si": 0.11}}, "ground_state": {"method": "r²SCAN", "program": "dft", "energy_above_hull_meV_per_atom": 0, "magnetic_order": "none"}, "run_times": {"this_property": ["The learned potential PET-OMat, first guess at the structure, which DFT may not use (4 atoms): 9 s on 4 vCPUs (AMD EPYC).", "The learned potential PET-OMat, screening and relaxations of candidate slabs, 3 runs (at most 112 atoms): from 28 s (1 face) to 93 s (13 faces) on 16 vCPUs (AMD EPYC), summing to 2.5 min.", "r²SCAN relaxation in a fixed cell, 3 runs (cell with vacuum): from 13 s (12 atoms, 121 k-points, 4 steps) to 31 s (24 atoms, 64 k-points, 5 steps) on 16 vCPUs (AMD EPYC), summing to 60 s.", "r²SCAN single point, 3 runs (cell with vacuum): from 12 s (12 atoms, 256 k-points) to 30 s (24 atoms, 121 k-points) on 16 vCPUs (AMD EPYC), summing to 59 s.", "r²SCAN single point, 3 runs (4 atoms): from 25 s (4,864 k-points) to 41 s (3,267 k-points) on 4 vCPUs (AMD EPYC), summing to 95 s.", "Together these used 79 vCPU-minutes.", "These runs were for 3 cuts of its faces together."]}}